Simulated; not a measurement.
{"formula": "RbLuSe2", "space_group": "P6_3/mmc", "property": "orbital make-up of the electronic states", "method": {"name": "r²SCAN+rVV10, with Löwdin's projections of the states", "program": "our DFT code", "known_error": "In our tests on 61 crystals, our DFT code and VASP agreed within 0.05 eV on a centre and 1 point on a share nine times in ten, but another choice of orbitals often changes a share by 10 to 60% of itself, and typically moves a centre by 0.1 eV, or by 0.3 for an early metal's d and 0.7 for a metal's p."}, "notes": ["Our DFT code projects the states on free atoms' orbitals, made orthogonal by Löwdin's method, and our own script averages over energy, so counts and shares are approximate.", "A shell's centre is the mean energy of the middle 80% of its filled states, over all its element's atoms, and its marks are the means around their 10% and 90% points. Its count includes its share of the bonds, so a formally empty shell has one too.", "Energies are from the valence-band top, and states are counted down to −12 eV, or −17 for Rb 4p, Lu 5d and Se 4p. A shell may have gaps between its marks, so its centre is a mean and needn't be a level. Weight in a distant band can pull a mark far out, and the centre too.", "The shares of the highest filled and the lowest empty state are means over any states that are degenerate with them. Those within 0.3 eV can differ, since a flatter band nearby can outweigh that state.", "The rest of the states lies in shells that aren't named, such as most elements' outer s, or in no orbital, as between the atoms. Most metals' empty p shells aren't projected on, so their neighbours' counts and shares take in part of that weight.", "The d shell of Lu is wide enough to take in part of the neighbours' states, so its weight in the filled states can be too high.", "r²SCAN puts Lu's filled 4f levels too high, so their centre is too shallow.", "These states are calculated without spin–orbit coupling, which would split Lu 4f, Rb 4p and Se 4p.", "The remaining notes are on the crystal's structure and ground state.", "The gap in r²SCAN+rVV10 is typically 20 to 30% too narrow, by our tests."], "values": {"filled_shells": {"Rb 4p": {"electrons_per_atom": 6.0, "centre_eV": -10.71, "lower_mark_eV": -11.3, "upper_mark_eV": -10.5}, "Lu 5d": {"electrons_per_atom": 1.8, "centre_eV": null, "lower_mark_eV": null, "upper_mark_eV": -1.2}, "Lu 4f": {"electrons_per_atom": 14.0, "centre_eV": -4.13, "lower_mark_eV": -4.2, "upper_mark_eV": -4.1}, "Se 4p": {"electrons_per_atom": 4.9, "centre_eV": -1.71, "lower_mark_eV": -3.1, "upper_mark_eV": -0.6}}, "shares_within_0.3_eV_of_the_valence_band_top_percent": {"Se 4p": 94, "Lu 5d": 3, "Lu 4f": 1, "the rest": 2}, "shares_within_0.3_eV_of_the_conduction_band_bottom_percent": {"Lu 5d": 71, "Se 4p": 7, "the rest": 22}, "shares_of_the_highest_filled_state_percent": {"Se 4p": 97, "Lu 4f": 1, "the rest": 1}, "shares_of_the_lowest_empty_state_percent": {"Lu 5d": 72, "Se 4p": 5, "the rest": 23}}, "structure": {"cell": {"a": 4.109, "c": 15.779}, "sites": [["Rb", "2c", "1/3", "2/3", 0.25], ["Lu", "2a", 0, 0, 0], ["Se", "4f", "1/3", "2/3", 0.5971]], "relaxed_in": "r²SCAN+rVV10", "starting_structure": "a calculated one from the Alexandria database"}, "ground_state": {"method": "r²SCAN+rVV10", "program": "our DFT code", "energy_above_hull_meV_per_atom": 0, "magnetic_order": "none"}, "notes_on_the_results": {"notes": ["Part of Lu 5d lies far down, among the s bands, which pull its lower mark down to −11.8 eV, and can pull its centre too, which comes out at −3.18 eV, so neither is given as a value.", "The highest energy at which Rb 4p holds most of the states is −10.27 eV, and the next band begins 6.10 eV above that."]}, "run_times": {"this_property": ["Our DFT code, r²SCAN+rVV10 single point with density of states (8 atoms, 147 k-points, 1,024-point k-mesh for the density of states): 28 s on 16 vCPUs (Intel Xeon)."]}}